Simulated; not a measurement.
{"material": "amorphous As₁₃Sb₁₀Te₇₇", "family": "selector and phase-change alloys", "design": {"base": "Te", "second": "Sb", "second_percent": 10, "third": "As", "third_percent": 13, "fourth": null, "fourth_percent": 0}, "nominal_atomic_percent": {"As": 13.0, "Sb": 10.0, "Te": 77.0}, "method": "A learned potential (a NEP) made 4 melts of about 100 atoms at 1400 K. The DFT code then cooled them on r²SCAN+rVV10's own forces, from 1200 to 300 K at 14 K/ps under 0.3 GPa, at Γ, with large-core PAW datasets, a cutoff of 300 eV, a smearing of 0.15 eV, steps of 12 fs and a loose convergence of the electrons. It then relaxed the atoms and the volume at 0 K, with its usual datasets. The load was chosen to bring six trial glasses near their measured densities when a learned potential cooled them. So fast a quench leaves more disorder than a real glass has, and the composition may really crystallise or unmix. The DFT code calculated the cells in r²SCAN+rVV10 at Γ, without spin. A cell counts as relaxed if no force is over 0.15 eV/Å. A learned potential proposes how the ions follow a strain or a field, and directions in which it slides are pinned. That can leave one cell's modulus a fifth too high. The moduli are Voigt's averages, an upper bound. Neighbours are counted within 0.4 Å of the sum of their covalent radii but not across four-membered rings, and their means are over the atoms. The mean bond length averages each kind of bond's median. The formation energy is from the elements' crystals, in the same build and at the same cutoff but on their own k-meshes, with no correction. The electrons' responses are plain r²SCAN's. ε∞ and the Born charges are by perturbation theory, on a shifted 2×2×2 mesh. The spectrum is the DFT code's, of independent electrons on a 2×2×2 mesh, with the empty bands raised by HSE06's shift. Tauc's line is fitted where α is 100,000 to 400,000 per cm. The index is at 1550 nm, from that spectrum alone. The index leaves out the defects' absorption, below the Tauc gap or under 0.25 eV in r²SCAN. From that cut up to the foot of the range of Tauc's fit, or to 0.2 eV above the cut if that is higher, ε₂ is capped by a curve of Tauc's form, (1 − cut/E)², which is scaled to meet the spectrum there, so that ε₂ falls to zero with no step. That shape is a choice. The index's standard error holds the cut and the cap still. A nearly gapless cell's index can be a fifth from the others'. The gap between a cell's HSE06 levels is left out where its gap at Γ in r²SCAN+rVV10 is under 0.25 eV, as such a cell may have a lower state with spin. In plain r²SCAN the mean gap of the cells whose HSE06 gaps are given is 0.71 eV at Γ, but 0.57 eV on the spectrum's mesh, so a gap at Γ can overstate a cell's band gap.", "check_against_measurements": "None of these values has been checked against measurements.", "density_g_per_cm3": {"mean": 5.6, "standard_error": 0.029, "cells": 4}, "youngs_modulus_gpa": null, "refractive_index": {"mean": 4.704, "standard_error": 0.16, "cells": 4}, "static_dielectric_constant": {"mean": 28.425, "standard_error": 0.754, "cells": 2}, "tauc_gap_ev": {"mean": 0.654, "standard_error": 0.039, "cells": 4}, "mean_coordination": {"mean": 2.42, "standard_error": 0.03, "cells": 4}, "mean_bond_length_angstrom": {"mean": 2.784, "standard_error": 0.008, "cells": 4}, "formation_energy_ev_per_atom": {"mean": 0.091, "standard_error": 0.002, "cells": 4}, "reuss_lower_bound_on_youngs_modulus_gpa": null, "neighbours": {"As": {"As": {"number": 0.462, "median_distance_angstrom": 2.499}, "Sb": {"number": 0.135, "median_distance_angstrom": 2.711}, "Te": {"number": 2.442, "median_distance_angstrom": 2.649}}, "Sb": {"As": {"number": 0.175, "median_distance_angstrom": 2.711}, "Sb": {"number": 0.05, "median_distance_angstrom": 2.904}, "Te": {"number": 3.0, "median_distance_angstrom": 2.87}}, "Te": {"As": {"number": 0.412, "median_distance_angstrom": 2.649}, "Sb": {"number": 0.39, "median_distance_angstrom": 2.87}, "Te": {"number": 1.409, "median_distance_angstrom": 2.834}}}, "spectrum": {"note": "Near and below the gap it includes the defect states that so fast a quench leaves. There one cell's transition can dominate, and so coarse a mesh can exaggerate it.", "photon_energy_ev": [0.2, 0.7, 1.2, 1.7, 2.2, 2.7, 3.2, 3.7], "epsilon_2": [0.0, 2.872, 9.847, 17.032, 19.797, 19.518, 16.367, 12.93]}, "each_cells_hse06_gap_between_levels_at_gamma_ev": [0.929, 1.083, null, null], "hse06_shift_of_the_spectrum_ev": 0.288, "each_cells_refractive_index": [4.665, 4.282, 5.062, 4.782], "notes_on_the_results": {"why_null": "Values of youngs_modulus_gpa and reuss_lower_bound_on_youngs_modulus_gpa that aren't known to be sound are left out.", "remarks": ["Cell 3 gave no response to a field. Its gap in r²SCAN is under 0.25 eV, at Γ or on a 2×2×2 mesh, which is too narrow for a response to a field.", "Cell 4 gave no response to a field. Its gap in r²SCAN is under 0.25 eV, at Γ or on a 2×2×2 mesh, which is too narrow for a response to a field.", "HSE06's highest filled and lowest empty levels at Γ may be a defect's.", "HSE06's shift is how much further apart it puts the six levels on each side of the gap, on average, than r²SCAN does.", "Tauc's line is fitted to the cells' mean r²SCAN spectrum of independent electrons, raised by HSE06's shift, where α is 100,000 to 400,000 cm⁻¹.", "The cells that have a spectrum have a mean density of 5.600 g/cm³.", "These cells' mean spectrum absorbs at the index's wavelength (α is about 30,000 cm⁻¹, before any cap), so that figure is the real part.", "The index depends on the place and the shape of its cut. With a linear ramp from 0.2 eV below the cut to 0.2 eV above it, in place of the cap, it would be 4.653."]}, "run_times": ["melt and quench on a learned NEP in LAMMPS, and an anneal on PET-MAD-S 1.6, of which only 4 hot melts are used here, 6 runs (97 to 103 atoms): 1,175 to 2,290 s each on 4 vCPUs (AMD EPYC).", "r²SCAN+rVV10 dynamics in the DFT code, for one of a quench's four stages, 16 runs (97 to 103 atoms): 169 to 363 s each on one H100.", "r²SCAN+rVV10 relaxation, 4 runs (97 to 103 atoms): 213 to 341 s each on 8 vCPUs (Intel Xeon).", "r²SCAN optical spectrum and HSE06 levels in the DFT code, 4 runs (97 to 103 atoms): 224 to 979 s each on 16 vCPUs (Intel Xeon).", "r²SCAN+rVV10 elastic constants in the DFT code, with the ions' moves proposed by the learned potential PET-MAD-S 1.6, 4 runs (97 to 103 atoms): 243 to 1,030 s each on 16 vCPUs (AMD EPYC, Intel Xeon).", "r²SCAN response to a field in the DFT code, 2 runs (97 to 103 atoms): 28 to 47 s each on one H100.", "r²SCAN+rVV10 force constants in the DFT code, along moves proposed by the learned potential PET-MAD-S 1.6, 2 runs (97 to 103 atoms): 139 to 142 s each on 16 vCPUs (AMD EPYC)."]}